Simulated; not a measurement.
{"series": "Films of PtCu (space group R-3m) with diffuse faces", "what_changes": "the face and the current's direction", "about": "These values are gathered from the members' own records, and the series may have further members that aren't given here. A pair of members is compared in the methods that have both. The methods disagree on it if two put it in opposite orders, each by more than any stated margin, and it's otherwise too close to tell if one is within that margin. Signs are counted likewise. A percentage is null where the mean size is within the margin. Agreement between methods doesn't show that they're right.", "quantities": [{"quantity": "the resistivity at 10 nm and 295 K, in µΩ cm", "methods_and_checks": ["Plane-wave PAW DFT, on perfect crystals, each at its functional's own 0 K lattice. Each film or square line is a flawless single crystal at 295 K, with the bulk's bands, and with walls that are assumed to scatter every electron diffusely. Grain boundaries, liners, surface states and confinement are left out, so the narrowest widths only show that model's limit. It's solved in the relaxation-time approximation, in which each state takes the transport time of the nearest patch of the Fermi surface in the bulk's full Boltzmann solution for scattering by phonons. A mean is over 192 evenly spread orientations, as for long grains in series. This model passed its lab check on elemental metals' films. With diffuse faces the main method differed from 16 measured rises in resistivity of thin single-crystal films, of 6 elemental metals and nearly all from one laboratory, by 39% on average (12 too low), where our limit for passing is 50%, and gave about half of the one magnet's. It differed from 12 less certain values by a factor of 1.5 on average. An earlier study of this model missed a stricter limit on more films. Lines are unchecked. No compound has a firm check. The indices count a conventional cell whose a, b and c are 2.72, 2.72 and 12.77 Å."], "members": [{"member": "(0001), with the current along [11-20]", "r²SCAN": 4.1, "PBEsol": 3.96, "RPBE": 4.51, "r²SCAN with spin–orbit coupling": 4.79}, {"member": "(0001), with the current at right angles to [11-20]", "r²SCAN": 4.1, "PBEsol": 3.96, "RPBE": 4.51, "r²SCAN with spin–orbit coupling": 4.79}, {"member": "(10-10), with the current along [-12-10]", "r²SCAN": 5.55, "PBEsol": 5.31, "RPBE": 5.99, "r²SCAN with spin–orbit coupling": 6.08}, {"member": "(10-10), with the current at right angles to [-12-10]", "r²SCAN": 13.6, "PBEsol": 12.8, "RPBE": 13.9, "r²SCAN with spin–orbit coupling": 16.8}, {"member": "(11-20), with the current along [1-10-1]", "r²SCAN": 12.3, "PBEsol": 11.5, "RPBE": 12.6, "r²SCAN with spin–orbit coupling": 15.2}, {"member": "(11-20), with the current at right angles to [1-10-1]", "r²SCAN": 6.27, "PBEsol": 6.07, "RPBE": 6.72, "r²SCAN with spin–orbit coupling": 7.56}, {"member": "(10-11), with the current along [-12-10]", "r²SCAN": 5.72, "PBEsol": 5.48, "RPBE": 6.18, "r²SCAN with spin–orbit coupling": 6.23}, {"member": "(10-11), with the current at right angles to [-12-10]", "r²SCAN": 14.6, "PBEsol": 13.9, "RPBE": 14.9, "r²SCAN with spin–orbit coupling": 17.9}], "agreement": {"margin": 0.08, "all methods": {"on_each_member's_sign": {"agree": 8, "disagree": 0}, "on_each_pair's_order": {"agree": 27, "disagree": 0, "too_close_to_tell": 1}}, "PBEsol against r²SCAN": {"on_each_member's_sign": {"agree": 8, "disagree": 0}, "on_each_pair's_order": {"agree": 27, "disagree": 0, "too_close_to_tell": 1}, "mean_difference": -0.407, "mean_absolute_difference_as_percent_of_the_mean_size": 4.9, "mean_absolute_difference_in_changes_between_members_as_percent_of_their_mean_size": 6.6}, "RPBE against r²SCAN": {"on_each_member's_sign": {"agree": 8, "disagree": 0}, "on_each_pair's_order": {"agree": 27, "disagree": 0, "too_close_to_tell": 1}, "mean_difference": 0.384, "mean_absolute_difference_as_percent_of_the_mean_size": 4.6, "mean_absolute_difference_in_changes_between_members_as_percent_of_their_mean_size": 1.6}, "r²SCAN with spin–orbit coupling against r²SCAN": {"on_each_member's_sign": {"agree": 8, "disagree": 0}, "on_each_pair's_order": {"agree": 27, "disagree": 0, "too_close_to_tell": 1}, "mean_difference": 1.64, "mean_absolute_difference_as_percent_of_the_mean_size": 19.8, "mean_absolute_difference_in_changes_between_members_as_percent_of_their_mean_size": 28.3}}}]}